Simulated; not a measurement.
{"formula": "LaPt2GaAl", "space_group": "I-4m2", "property": "optical response and colour of a metal", "method": {"name": "r²SCAN", "program": "dft", "known_error": "In our tests on 21 metals, its reflectance near 633 nm missed the measured one by 4 percentage points in the median, but by 19 to 28 in copper, TiN and AuAl₂, and in an earlier test by 38 in VN."}, "notes": ["The spectrum is that of independent particles, without local fields or spin–orbit coupling. The free electrons' damping isn't calculated, but taken as 0.1 eV. The transitions between bands are smeared by 0.1 eV, and their lifetimes, which would smooth peaks and dips, are left out.", "A reflectance is a flat surface's at normal incidence, and the colour is that of its mirror reflection in daylight. They and ε are means over polarisations. The film is free-standing and has that mean ε, and the sunlight is AM1.5G. The sphere is far smaller than the wavelength, and a value for a range is a mean over photon energy. The dip is the lowest clear local minimum from 390 to 750 nm, and its place is only rough.", "r²SCAN misplaces the f levels of La, so the transitions from or to them are unreliable.", "The lowest plasmon is taken as the first energy at which ε₁ rises through zero with an ε₂ under 2, or under 5 if that zero is sharp. The strongest peak of energy loss can lie far higher. Over 8 eV ε₁ often grazes zero, so the plasmon can be many eV wide, and another zero could have counted. Its energy hasn't been tested against measurement."], "caution": "The crystal's structure or ground state is in some doubt; see the notes after the results.", "values": {"unscreened_plasma_energy_of_free_electrons_eV": 5.69, "least_unscreened_plasma_energy_over_polarisations_eV": 3.83, "polarisation_of_plasmon_and_onset": "across c", "lowest_plasmon_eV": 13.54, "interband_onset_eV": null, "reflectance_percent": {"450 nm": 38, "550 nm": 54, "633 nm": 66, "650 nm": 68}, "permittivity_at_633_nm": {"ε1": -9.5, "ε2": 10}, "dip_in_reflectance": {"wavelength_nm": 480, "reflectance_percent": 36}, "interband_ε2": {"0.5 eV": 63, "0.75 eV": 36, "1 eV": 24, "1.25 eV": 22, "1.5 eV": 22, "2 eV": 9.3, "3 eV": 11, "5 eV": 7.1}, "plasmonic_quality_−ε1/ε2_at_633_nm": 0.94, "colour_CIELAB": {"L*": 78, "a*": 7, "b*": 18, "C*": 19}, "sunlight_absorbed_by_an_opaque_piece_percent": 35, "daylight_through_a_10_nm_film_percent": 44, "width_of_hyperbolic_range_eV": 0.0, "absorption_of_a_small_sphere_in_water_um2_per_um3": {"400 to 700 nm": 24, "700 to 1350 nm": 4.8}, "mean_interband_ε2_from_800_to_2500_nm": 30}, "structure": {"cell": {"a": 4.228, "c": 11.051}, "sites": [["La", "2a", 0, 0, 0], ["Pt", "4e", 0, 0, 0.3766], ["Ga", "2c", 0, 0.5, 0.25], ["Al", "2d", 0, 0.5, 0.75]], "relaxed_in": "r²SCAN", "starting_structure": "a calculated one from the Alexandria database"}, "ground_state": {"method": "r²SCAN", "program": "dft", "energy_above_hull_meV_per_atom": 19, "magnetic_order": "none"}, "notes_on_the_results": {"notes": ["The free electrons' plasma energy is 5.69 eV (6.4 across c and 3.8 along c). The plasmon is given for light polarised across c, where the crystal conducts best. That polarisation's ε₁ first rises through zero at 2.50 eV, but with an ε₂ of 6.2 that is too damped to count as a plasmon. The lowest zero that is sharp, or has little loss, is the plasmon at 13.54 eV.", "Up to 8 eV, the mean ε₂ of the transitions between bands has a local peak of 12 at 3.2 eV. For light polarised across c, the ε₂ of the transitions between bands is already over 1 at 0.3 eV, the lowest energy that is looked at, so no onset is given. A clear window, in which it stays under 1 just above the plasmon, is looked for only where the plasmon lies under 5 eV.", "At 633 nm, depending on the polarisation, it reflects 63% across c and 73% along c, a contrast of 10 points.", "Between 0.5 and 5 eV, a small sphere of it in water absorbs with its most prominent peak at 2.36 eV, where its cross-section for each volume is 35 μm² per μm³ and ε is −2.4 + 6.4i for the polarisation that absorbs most. By 5 eV that cross-section has risen further, to 64. The sphere's plasmon needs ε₁ near −3.5 and a small ε₂.", "From 5.99 eV to 6.63 eV, ε₁ is negative for one polarisation and positive for another, and that is the widest of several such stretches. But to count as hyperbolic it has to be larger in size than ε₂ in both, and no such range is 0.05 eV wide. Within that stretch it comes nearest at 6.20 eV, where ε is −0.90 + 5.0i across c and 0.85 + 4.5i along c.", "The remaining notes are on the crystal's structure and ground state.", "Another structure of this formula, one built by analogy with a form of LaPt₂AlSi, in space group P4/nmm, lies 11 meV per atom below the crystal."]}, "run_times": {"this_property": ["r²SCAN single point with independent-particle optics (5 atoms, 576 k-points, 86 bands, k·p interpolation between the k-points): 79 s on 4 vCPUs (Intel Xeon)."]}}